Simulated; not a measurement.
{"formula": "RaFe2OS2", "space_group": "Pmmn", "property": "band gap", "method": {"name": "HSE06, without phonons or spin–orbit coupling, but for the values that name the coupling", "program": "dft", "known_error": "In our tests on 44 magnetic insulators of 3d metals, HSE06 missed the measured gap, mostly an edge of absorption, by 0.7 eV on average, and was usually too wide."}, "notes": ["Excitations within a partly filled d shell can absorb light far below this gap.", "That is with the moments along c, and is only an estimate, since a magnet's band edges may be other states in the two methods.", "Coordinates of k are in the reciprocal axes of the conventional cell.", "The remaining notes are on the crystal's structure and ground state.", "Nearly all the compounds of Ra from which the hull is built are copies of like elements' compounds, so a missing competing phase is likelier than usual.", "r²SCAN can choose the wrong magnetic order, or give one to a crystal that really has none.", "r²SCAN puts the magnetic metals Cr, Fe and Co too low in energy beside many of their compounds, so this crystal's energy above the hull may be too high."], "values": {"band_gap_eV": 2.97, "gap_type": "indirect", "valence_top_at": "Γ", "conduction_bottom_at": "zone-boundary point k = (0, 0, 0.5)", "least_direct_gap_eV": 3.05, "least_direct_gap_at": "zone-boundary point k = (0, 0, 0.5)", "band_gap_with_spin_orbit_eV": 2.95}, "structure": {"origin_choice": 2, "cell": {"a": 4.057, "b": 9.608, "c": 6.614}, "sites": [["Ra", "2a", 0.25, 0.25, 0.0339], ["Fe", "4e", 0.25, 0.5848, 0.3875], ["O", "2b", 0.25, 0.75, 0.2423], ["S", "4e", 0.25, 0.53, 0.7268]], "relaxed_in": "r²SCAN", "starting_structure": "a guess, made by putting other elements into another crystal's structure, with its cell estimated from like compounds, by learned potentials and a fit to DFT's volumes"}, "ground_state": {"method": "r²SCAN", "program": "dft", "energy_above_hull_meV_per_atom": 41, "band_gap_eV": 1.13, "band_gap_with_spin_orbit_eV": 1.12, "magnetic_order": "antiferromagnetic"}, "notes_on_the_results": {"notes": ["The gap with spin–orbit coupling is HSE06's, less the 0.02 eV that the coupling takes from the gap in r²SCAN on this structure."]}, "run_times": {"this_property": ["HSE06 single point with band energies (12 atoms, 32 k-points, bands at 3 k-points, spin-polarised): 57 s on 32 vCPUs (Intel Xeon)."]}}